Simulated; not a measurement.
{"formula": "Ti3O5(SeO3)", "space_group": "P1", "property": "Seebeck coefficient against doping and temperature", "of": {"carriers": "holes"}, "method": {"name": "Boltzmann equation at a constant relaxation time, on HSE06's bands with spin–orbit coupling, as our own script fitted them to its levels and r²SCAN's", "program": "The DFT code and BoltzTraP2 26.3.1", "known_error": "In our only tests with gaps over 1 eV in r²SCAN, on three oxides and TiCoSb, whose gaps reach 2.2 eV, it fell short of all 14 measured coefficients, typically by a third."}, "notes": ["BoltzTraP2 interpolated the bands from 321 k-points that symmetry leaves distinct, and misses further points near the edges by about 1 meV.", "Each mass is that of one parabolic band with as many holes and the same conductivity or Seebeck coefficient.", "The values without an axis are for grains of all orientations side by side. In so low a symmetry the axes are the conductivity's principal ones, which are found anew at each doping and temperature.", "While one sign of carrier conducts, the coefficient depends on how the relaxation time changes with energy, and not on its length. The second set of values has scattering in proportion to the density of states, which in doped crystals missed measurements by more, nearly always falling short, and sometimes had the wrong sign.", "The highest power factor is sought among the dopings of 10¹⁷ to 10²¹ per cm³ that give the coefficient the carriers' own sign, and leave the Fermi level within 0.5 eV of the gap.", "Doping only moves the Fermi level in the static crystal's bands, which is crude at 10²¹ per cm³. Phonon drag and polarons are left out, and whether the crystal can be so doped or so heated isn't calculated.", "The remaining notes are on the crystal's structure and ground state.", "The gap in r²SCAN is typically 20 to 30% too narrow, by our tests."], "structure": {"cell": {"a": 5.055, "b": 5.346, "c": 6.257, "alpha": 87.01, "beta": 80.25, "gamma": 69.23}, "sites": [["Ti", "1a", 0, 0, 0], ["Ti", "1a", 0.2084, 0.9429, 0.5255], ["Ti", "1a", 0.452, 0.3411, 0.7239], ["Se", "1a", 0.8209, 0.532, 0.2254], ["O", "1a", 0.0969, 0.9115, 0.2733], ["O", "1a", 0.2359, 0.7142, 0.7924], ["O", "1a", 0.2536, 0.195, 0.9214], ["O", "1a", 0.3489, 0.2095, 0.4984], ["O", "1a", 0.5695, 0.6207, 0.4602], ["O", "1a", 0.687, 0.3396, 0.0953], ["O", "1a", 0.7236, 0.8082, 0.0728], ["O", "1a", 0.8413, 0.1276, 0.7046]], "relaxed_in": "r²SCAN", "starting_structure": "a calculated one from the Alexandria database"}, "values": {"net_doping_per_cm3": [1e+18, 1e+19, 1e+20, 1e+21], "seebeck_coefficient_microvolt_per_K": {"300 K": [694, 496, 300, 118], "600 K": [758, 560, 362, 165], "900 K": [785, 586, 388, 187]}, "seebeck_coefficient_with_scattering_by_density_of_states_microvolt_per_K": {"300 K": [627, 430, 241, 88], "600 K": [722, 523, 326, 138], "900 K": [759, 561, 362, 166]}, "seebeck_coefficient_by_axis_microvolt_per_K": {"best conducting": {"300 K": [700, 502, 306, 121], "600 K": [762, 564, 366, 168], "900 K": [787, 588, 390, 189]}, "second": {"300 K": [683, 485, 289, 106], "600 K": [745, 547, 349, 153], "900 K": [775, 577, 378, 180]}, "third": {"300 K": [691, 493, 298, 121], "600 K": [761, 563, 365, 166], "900 K": [788, 590, 391, 190]}}, "conductivity_over_relaxation_time_1e18_per_ohm_m_s": {"300 K": [0.009, 0.09, 0.89, 7.8], "600 K": [0.0069, 0.069, 0.69, 6.2], "900 K": [0.0054, 0.054, 0.54, 4.9]}, "conductivity_over_relaxation_time_by_axis_1e18_per_ohm_m_s": {"best conducting": {"300 K": [0.016, 0.16, 1.6, 14], "600 K": [0.013, 0.13, 1.3, 12], "900 K": [0.01, 0.1, 1.0, 9.2]}, "second": {"300 K": [0.0065, 0.065, 0.63, 5.2], "600 K": [0.0045, 0.045, 0.44, 3.9], "900 K": [0.0033, 0.033, 0.33, 2.9]}, "third": {"300 K": [0.0046, 0.046, 0.45, 3.9], "600 K": [0.0035, 0.035, 0.35, 3.2], "900 K": [0.0028, 0.028, 0.28, 2.5]}}, "fermi_level_below_the_valence_band_top_eV": {"300 K": [-0.14, -0.08, -0.02, 0.06], "600 K": [-0.35, -0.23, -0.11, 0.03], "900 K": [-0.57, -0.39, -0.21, -0.02]}, "conductivity_mass_in_electron_masses": {"300 K": [3.1, 3.1, 3.2, 3.6], "600 K": [4.1, 4.1, 4.1, 4.5], "900 K": [5.2, 5.2, 5.3, 5.8]}, "seebeck_mass_in_electron_masses": {"300 K": [4.7, 4.7, 4.7, 4.4], "600 K": [3.9, 3.9, 3.9, 3.5], "900 K": [3.2, 3.2, 3.1, 2.9]}, "highest_power_factor_over_relaxation_time_1e10_W_per_m_K2_s": {"300 K": 12, "600 K": 17, "900 K": 17}, "doping_at_that_power_factor_per_cm3": {"300 K": 5e+20, "600 K": 8e+20, "900 K": 9e+20}, "seebeck_coefficient_at_that_power_factor_microvolt_per_K": {"300 K": 167, "600 K": 188, "900 K": 194}, "gap_of_these_bands_eV": 3.93}, "ground_state": {"method": "r²SCAN", "program": "dft", "energy_above_hull_meV_per_atom": 102, "magnetic_order": "none"}, "notes_on_the_results": {"notes": ["The bands are r²SCAN's, corrected by a fit to HSE06's own levels at 52 k-points. Near the edges the fit misses a point that is left out of it by about 6 meV, on average.", "The bands have a gap of 3.93 eV, against a gap of 2.86 eV in r²SCAN with spin–orbit coupling.", "Within 0.3 eV of their top, the valence bands have maxima at a point near k = (0.11, −0.17, 0.3) (2 valleys). Here k is in the reciprocal axes of the conventional cell. Valleys with a barrier of under 15 meV between them count as one."]}, "run_times": {"this_property": ["r²SCAN+SOC single point with band energies, 5 runs (12 atoms, 60 k-points): from 24 s (bands at 14 k-points) to 53 s (bands at 94 k-points) on 16 vCPUs (Intel Xeon), summing to 3.3 min.", "Gaussian-process model of a hybrid's correction to the bands, 3 runs: 3 to 4 s each on 4 vCPUs (AMD EPYC), summing to 11 s.", "HSE06+SOC single point with band energies, 2 runs (12 atoms, 24 k-points, light settings): 1.8 min (bands at 21 k-points) and 2.3 min (bands at 17 k-points) on 16 vCPUs (Intel Xeon).", "BoltzTraP2, band interpolation and Boltzmann transport (12 atoms, 22 bands, 321 irreducible k-points): 7 s on 4 vCPUs (AMD EPYC).", "BoltzTraP2, band interpolation and search for valleys (12 atoms, 22 bands, 321 irreducible k-points): 2 s on 4 vCPUs (AMD EPYC).", "Together these used 2.0 vCPU-hours."]}}